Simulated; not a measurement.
{"formula": "Tm3Fe2Ge3", "space_group": "Cmcm", "property": "orbital make-up of the electronic states", "method": {"name": "r²SCAN, with Löwdin's projections of the states", "program": "our DFT code", "known_error": "In our tests on 61 crystals, our DFT code and VASP agreed within 0.05 eV on a centre and 1 point on a share nine times in ten, but another choice of orbitals often changes a share by 10 to 60% of itself, and typically moves a centre by 0.1 eV, or by 0.3 for an early metal's d and 0.7 for a metal's p."}, "notes": ["Our DFT code projects the states on free atoms' orbitals, made orthogonal by Löwdin's method, and our own script averages over energy, so counts and shares are approximate.", "A shell's centre is the mean energy of the middle 80% of its filled states, over all its element's atoms, and its marks are the means around their 10% and 90% points. Its count includes its share of the bonds, so a formally empty shell has one too.", "Energies are from the Fermi level, and states are counted down to −12 eV, or −17 for Tm 5d, Ge 4s and Ge 4p. A shell may have gaps between its marks, so its centre is a mean and needn't be a level. Weight in a distant band can pull a mark far out, and the centre too.", "Densities of states are of both spins, and are converged to about 5%, except beside narrow peaks and in dips. Those at the Fermi level are averaged over about 0.1 eV, so beside a steep edge they take in its tail.", "The rest of the states lies in shells that aren't named, such as most elements' outer s, or in no orbital, as between the atoms. Most metals' empty p shells aren't projected on, so their neighbours' counts and shares take in part of that weight.", "The d shell of Tm is wide enough to take in part of the neighbours' states, so its weight in the filled states and at the Fermi level can be too high.", "The remaining notes are on the crystal's structure and ground state.", "Tm is calculated as trivalent, with its 4f electrons held in the core, so their moment and levels are left out. Its PAW file is pslibrary's, regenerated with an added f projector that was set by agreement with VASP.", "r²SCAN puts the magnetic metals Cr, Fe and Co too low in energy beside many of their compounds, so one that has been made can seem unstable, most of all where that element is among its competing phases.", "r²SCAN can give a metal moments that are too large, or that the real one lacks, and can choose the wrong order."], "caution": "The crystal's structure or ground state is in some doubt; see the notes after the results.", "values": {"filled_shells": {"Tm 5d": {"electrons_per_atom": 2.2, "centre_eV": -2.5, "lower_mark_eV": -7.6, "upper_mark_eV": -0.4}, "Fe 3d": {"electrons_per_atom": 6.7, "centre_eV": -2.58, "lower_mark_eV": -4.1, "upper_mark_eV": -0.6}, "Ge 4s": {"electrons_per_atom": 1.3, "centre_eV": -9.06, "lower_mark_eV": -10.5, "upper_mark_eV": -5.6}, "Ge 4p": {"electrons_per_atom": 3.2, "centre_eV": -2.97, "lower_mark_eV": -5.3, "upper_mark_eV": -1.1}}, "states_at_the_fermi_level_per_eV_per_atom": 0.46, "mean_states_per_eV_per_atom_in_ranges_from_the_fermi_level": {"−1.5 to 0 eV": 0.68, "−0.3 to 0 eV": 0.57, "0 to 0.3 eV": 0.47, "0 to 1.5 eV": 0.66}, "shares_at_the_fermi_level_percent": {"Fe 3d": 52, "Tm 5d": 31, "Ge 4p": 9, "Ge 4s": 1, "the rest": 7}, "states_at_the_fermi_level_per_eV_per_atom_of_its_element": {"Tm 5d": 0.39, "Fe 3d": 0.96, "Ge 4s": 0.01, "Ge 4p": 0.11}}, "structure": {"cell": {"a": 4.168, "b": 10.508, "c": 13.762}, "sites": [["Tm", "4c", 0, 0.1409, 0.25], ["Tm", "8f", 0, 0.4203, 0.1114], ["Fe", "8f", 0, 0.2855, 0.5882], ["Ge", "4c", 0, 0.8387, 0.25], ["Ge", "8f", 0, 0.1184, 0.0422]], "relaxed_in": "r²SCAN", "starting_structure": "a calculated one from the Materials Project"}, "ground_state": {"method": "r²SCAN", "program": "our DFT code", "energy_above_hull_meV_per_atom": 50, "magnetic_order_without_4f_moments": "ferrimagnetic"}, "notes_on_the_results": {"notes": ["Within 1.5 eV of the Fermi level the density of states, per eV and atom and averaged over about 0.1 eV, is highest (0.89) at +0.90 eV. Within 1.5 eV of the Fermi level it is lowest (0.41) at +0.10 eV.", "The remaining notes are on the crystal's structure and ground state.", "In its magnetic order, a distortion shifts atoms by up to 0.07 Å, which is averaged out in the structure that is given."]}, "run_times": {"this_property": ["Our DFT code, r²SCAN single point with density of states (32 atoms, 105 k-points, 540-point k-mesh for the density of states, spin-polarised): 11 min on 16 vCPUs (AMD EPYC)."]}}